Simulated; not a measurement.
{"fragment": "CCHCHCHCCC", "formula": "C7H3", "face": "NiAl(110)", "about": "Part of a network of reactions for the thermal atomic layer deposition of NiAl on itself. The slab was cut from the crystal at rev-vdW-DF2's lattice (a = 2.881 Å), and is 6.2 Å thick, with its lowest 50% of atoms held and Al and Ni outermost. In rev-vdW-DF2 it had the lowest surface energy of 8 endings of 5 low-index faces that aren't polar, each in its smallest cell, at chemical potentials midway between those of the film's equilibria with its two neighbouring solids. In rev-vdW-DF2's tests of this slab with Cl, CO and an adatom, a finer k-mesh than the energies' moved an energy of adsorption by up to 0.02 eV (1.2%), a wider cell (where the site was the same) by 0.01 eV (1.1%), and more held layers by 0.04 eV (2.9%), where the percentages are of those energies' mean size.", "method": "Plane-wave PAW DFT. rev-vdW-DF2 made the structures and vibrations, from starts that learned potentials proposed, and r²SCAN+rVV10, optB88-vdW and RPBE are single points on those structures. optB88-vdW is close kin to rev-vdW-DF2, so their agreement shows little, and RPBE has no dispersion, so it binds large fragments too weakly. A star marks what is adsorbed. Each fragment is alone in its cell on a clean face, where a film that grows is crowded and rough. Energies are electronic, with no zero-point energy unless they say so. The slab is Al32Ni32, with its lowest 32 atoms held, in a cell of 0.94 nm² by 22.5 Å, with a dipole correction. Its k-mesh is 2×2 shifted for structures and 3×3 for energies, which are extrapolated from a Gaussian smearing of 0.2 eV. Each energy had a search for lower electronic states. rev-vdW-DF2's also tested for a magnet, and the other methods have spin only where it found one. Free molecules and solids were relaxed in rev-vdW-DF2 too, in cells and meshes of their own, and each method has one cutoff for them and the slab. Atoms count as bonded within 1.22 times the sum of their covalent radii plus 0.1 Å, and hollows of different stacking aren't told apart. Wavenumbers are with the slab held still, so by the reduced mass the stretch of a bond to one of its atoms is too low, by up to about half where that atom is much the lighter.", "search": "The learned potential PET-MAD relaxed 112 starts, which were made by docking it at random sites. It then tried 96 changes to the lowest. Another learned potential relaxed 144 more starts. DFT relaxed 5 of the proposed structures.", "known_errors": ["Against 9 binding energies of H, O and small molecules on Ru, Rh and Ir, derived from measurements, the mean absolute error was 0.33 eV (29% of the mean size) in rev-vdW-DF2, 0.49 (43%) in r²SCAN+rVV10, 0.33 (29%) in optB88-vdW and 0.29 (25%) in RPBE. In rev-vdW-DF2, all of them were too strong. RPBE's error is mostly that of NH₃ and two alkanes, which it binds too weakly or not at all. In rev-vdW-DF2, 7 differences between them of over 0.2 eV (0.61 on average) were 25% off, and 100% had the right sign. So rev-vdW-DF2 missed our pass mark (0.2 eV and 25%, with differences under 50% off and 85% right in sign). Trends between faces are barely tested. No measured case had a halogen, a precursor or a large ligand, or was on Mo or a compound.", "A random 75 early fragments were searched again, about three times as hard and from another seed. In rev-vdW-DF2 that found a state over 0.1 eV lower (3% of a mean formation energy) in 6 of them, by at most 0.8 eV. The larger ones among them had had about 50 to 65 starts on PET-MAD, where later ones have 112."], "first_starts_that_became_something_else_on_PET-MAD": {"cyclo[C(CC)CCHCHCH]*": 4, "cyclo[CCCCCHCHCH]*": 2, "cyclo[C(C)CCHCHCHC]*": 2, "cyclo[CCH(CHCCC)CH]*": 1, "others": 2}, "formation_energy_eV": {"reaction": "7 CH4(g) → CCHCHCHCCC* + 12.5 H2(g)", "rev-vdW-DF2": 10.23, "r²SCAN+rVV10": 11.16, "optB88-vdW": 10.19, "RPBE": 12.29, "range": "2.10 eV, 19% of their mean size (0.97 eV without RPBE)", "signs": "agree"}, "in_rev-vdW-DF2": {"bonded": "C to 1 Al and 2 Ni; C to 1 Ni; C to 1 Al and 1 Ni; C to 2 Al and 2 Ni", "bonds_to_the_slab_Å": {"C1–Ni(s)": [1.93, 2.11], "C1–Al(s)": [2.09], "C2–Ni(s)": [2.01], "C3–Ni(s)": [2.01], "C3–Al(s)": [2.21], "C10–Ni(s)": [1.95, 2.01], "C10–Al(s)": [2.15, 2.19]}, "own_bonds_Å": {"C1–C2": 1.31, "C2–C3": 1.41, "C3–C4": 1.42, "C4–C6": 1.39, "C6–C8": 1.41, "C8–C10": 1.42}, "bader_charge_e": -2.68, "bader_charges_e": {"C1": -0.67, "C2": -0.46, "C3": -0.43, "C4": 0.01, "C6": -0.02, "C8": -0.04, "C10": -1.17}, "work_function_eV": {"clean": 4.89, "with_it": 4.34}, "d_band_centre_of_the_bonded_atoms_when_clean_eV": -1.53, "largest_move_of_a_slab_atom_Å": 0.53, "wavenumbers_cm-1": "79 156 181 243 257 325 335 349 379 423 437 496 510 554 732 780 873 938 951 1010 1141 1218 1226 1341 1439 1484 1678 2987 3024 3077", "poses_and_their_eV_above_it_on_the_structures_mesh": [["C to 1 Al and 2 Ni; C to 1 Ni; C to 1 Al and 1 Ni; C to 2 Al and 2 Ni", 0.0], ["C to 2 Al and 1 Ni; C to 1 Al and 1 Ni (×2); C to 1 Al and 2 Ni", 0.21], ["C to 2 Al and 2 Ni (×2); C to 1 Al and 1 Ni; C to 1 Al", 0.35], ["C to 2 Al and 2 Ni; C to 1 Al and 1 Ni (×2); C to 1 Al and 2 Ni", 0.37], ["C to 2 Al and 1 Ni; C to 1 Al and 1 Ni (×2); C to 1 Ni; C to 2 Al and 2 Ni", 0.38]], "structure_Å": "C1 0.00 0.00 1.20; C2 -0.65 -1.09 1.50; C3 -1.34 -2.31 1.66; C4 -1.57 -2.89 2.94; H5 -1.01 -2.46 3.78; C6 -2.43 -3.93 3.24; H7 -2.42 -4.30 4.27; C8 -3.32 -4.58 2.36; H9 -3.88 -5.42 2.80; C10 -3.57 -4.27 1.00; Al(s) 1.48 -0.87 0.02; Ni(s) 0.46 1.45 0.02; Ni(s) -1.35 -0.59 -0.31; Al(s) -0.18 -3.23 0.03; Ni(s) -2.58 -2.81 0.16; Al(s) -5.20 -3.19 0.08; Al(s) -2.02 -5.46 0.01; Ni(s) -4.55 -5.62 -0.11"}, "run_times": ["a search for a fragment's poses with the learned potential PET-MAD (74 atoms): 550 s on 16 vCPUs (AMD EPYC).", "relaxations with a learned potential, and not DFT (74 atoms): 30 s on one shared H100.", "rev-vdW-DF2 relaxation of a slab, 6 runs (64 to 74 atoms): 23 to 130 s each on 16 vCPUs (AMD EPYC).", "rev-vdW-DF2 single point on a slab, with a search for lower electronic states, 3 runs (64 to 74 atoms): 11 to 274 s each on 16 vCPUs (AMD EPYC).", "r²SCAN+rVV10 single point on a slab, with a search for lower electronic states, 2 runs (64 to 74 atoms): 71 to 75 s each on 16 vCPUs (AMD EPYC).", "optB88-vdW single point on a slab, with a search for lower electronic states, 2 runs (64 to 74 atoms): 18 to 25 s each on 16 vCPUs (AMD EPYC).", "RPBE single point on a slab, with a search for lower electronic states, 2 runs (64 to 74 atoms): 17 to 26 s each on 16 vCPUs (AMD EPYC).", "rev-vdW-DF2 force constants of an adsorbate by finite differences in the DFT code, 2 runs (74 atoms): 311 to 397 s each on 16 vCPUs (AMD EPYC)."]}